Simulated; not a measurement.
{"formula": "ZrTi6Pb4", "space_group": "R-3m", "property": "magnetic ground state among collinear orders", "method": {"name": "r²SCAN", "program": "dft", "known_error": "On metals with no moment on V to Ni or in an f shell in our tests, it told rightly whether a magnet has a net moment or is an antiferromagnet in 4 of 7, gave moments to 7 of 18 that have no magnetic order, and made weak magnets' moments several times too large. Its competing phases and elements may have used any of our builds. Put on one zero, their energies agreed within 0.13 meV per atom in nine of ten, but about one magnetic run in fifty ended in another state."}, "notes": ["The moments are spins alone, and a site's is that within a sphere whose radius is about 0.4 of its atom's shortest bond.", "The values with spin–orbit coupling rest on a further run, with no atom moved and the spins started along c. All the others leave it out.", "r²SCAN can give a metal moments that are too large, or that the real one lacks, and can choose the wrong order."], "caution": "Some of these results are doubtful; see the notes after them.", "values": {"magnetic_order": "antiferromagnetic", "kind_of_order_is_decided_in_this_method": true, "net_moment_μB_per_formula_unit": 0.0, "site_moments_μB": {"Ti": [0.83, -0.83, 0.65, -0.65]}, "with_spin_orbit": {"sizes_of_spin_moments_μB": {"Ti": {"from": 0.65, "to": 0.83}}}, "without_it_on_the_same_k_points": {"sizes_of_spin_moments_μB": {"Ti": {"from": 0.64, "to": 0.83}}}, "list_of_orders": [{"order": "the ground state's order (spins opposed in 2/3 of the Ti–Ti pairs at 3.02 Å, all at 3.25 Å and 1/3 at 4.85 Å)", "energy_meV_per_magnetic_atom": -3.1}, {"order": "spins opposed in none of the Ti–Ti pairs at 3.02 Å, all at 3.25 Å and none at 4.85 Å", "energy_meV_per_magnetic_atom": -0.7}, {"order": "parallel spins", "energy_meV_per_magnetic_atom": 0}, {"order": "spins opposed in none of the Ti–Ti pairs at 3.02 Å, all at 3.25 Å and all at 4.85 Å", "energy_meV_per_magnetic_atom": 1.0}]}, "structure": {"cell": {"a": 5.822, "c": 22.87}, "sites": [["Zr", "3a", 0, 0, 0], ["Ti", "18h", 0.159, 0.841, 0.439], ["Pb", "6c", 0, 0, 0.1263], ["Pb", "6c", 0, 0, 0.3315]], "relaxed_in": "r²SCAN", "starting_structure": "a calculated one from the Open Quantum Materials Database"}, "ground_state": {"method": "r²SCAN", "program": "dft", "energy_above_hull_meV_per_atom": 0}, "notes_on_the_results": {"notes": ["By their coarse meshes of k-points, the list's energies can be several meV off.", "Spins are parallel out to 2.78 Å, and opposed in 2/3 of the Ti–Ti pairs at 3.04 Å and in all at 3.22 Å.", "This is the lowest state found from 16 collinear starts. The list's distances and energies, per Ti, are from rougher runs with fewer k-points, on the structure relaxed from parallel spins. With the two compared states relaxed and with the full k-points, this state lies 5.0 meV per Ti below parallel spins. The list leaves out further states, from +7.1 up.", "In its magnetic order, a distortion strains the crystal by up to 0.5% and shifts atoms by up to 0.03 Å, which is averaged out in the structure that is given."]}}